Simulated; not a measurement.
{"formula": "AuPClF3", "space_group": "Pnma", "property": "refractive index and optical absorption", "method": {"name": "r²SCAN+rVV10 by independent particles, moved to HSE06's gap, without excitons, local fields, phonons or spin–orbit coupling", "program": "dft", "known_error": "In our tests on three crystals of molecules or rare-gas atoms the refractive index was 6 to 9% too high, partly because their relaxed cells are denser than the measured ones."}, "notes": ["If p, d or f levels of Au form a band edge, spin–orbit coupling mixes them, which can shrink the spread between polarisations.", "The onsets rest on HSE06's gap, which is too narrow in such crystals, and leave out excitons, which lower a real edge and so take back much of that error, or reverse it. In our two tests, that gap lay 0.3 and 0.4 eV above the measured edge of absorption.", "Coordinates of k are in the reciprocal axes of the conventional cell.", "The remaining notes are on the crystal's structure and ground state.", "In a crystal of molecules, the gap in r²SCAN+rVV10 was typically 35 to 45% narrower than by G₀W₀ in our tests.", "With spin–orbit coupling a gap in r²SCAN+rVV10 is usually too narrow, so it needn't be nearer the real one than the gap without."], "caution": "Some of these results are doubtful; see the notes after them.", "structure": {"cell": {"a": 17.828, "b": 5.348, "c": 4.513}, "sites": [["Au", "4c", 0.0314, 0.25, 0.1442], ["P", "4c", 0.1475, 0.25, -0.0056], ["Cl", "4c", 0.4172, 0.25, 0.1179], ["F", "4c", 0.1703, 0.25, 0.6653], ["F", "8d", 0.1959, 0.0299, 0.105]], "relaxed_in": "r²SCAN+rVV10", "starting_structure": "a measured one from the Crystallography Open Database"}, "values": {"refractive_index_at_long_wavelengths": 1.84, "electronic_permittivity": 3.39, "refractive_index_at_589_nm": 1.89, "refractive_index_at_589_nm_by_polarisation": {"along a": 1.92, "along b": 1.91, "along c": 1.85}, "birefringence_at_long_wavelengths": 0.078, "birefringence_at_589_nm": 0.071, "abbe_number": 23, "onset_of_direct_absorption_at_1_per_μm_eV": 4.56, "onset_above_band_gap_eV": 0.36, "onset_of_direct_absorption_at_10_per_μm_eV": 4.65, "direct_absorption_at_589_nm_per_μm": 0, "efficiency_of_an_ideal_solar_cell_0.5_μm_thick_by_direct_absorption_percent": 0.0}, "ground_state": {"method": "r²SCAN+rVV10", "program": "dft", "energy_above_hull_meV_per_atom": 0, "magnetic_order": "none"}, "notes_on_the_results": {"notes": ["Every transition is moved up by 0.77 eV, which makes the least direct gap 4.56 eV, as in HSE06. The band gap in HSE06 is 4.20 eV, and without phonons nothing is absorbed between the two.", "The transition across r²SCAN+rVV10's least direct gap, at a point near k = (0, 0.4, 0), is allowed: its Kane energy 2|p|²/m is 2.01 eV, as a mean over polarisations (0.00 along a, 6.0 along b and 0.00 along c). That is summed over the 2 transitions within about 0.03 eV of the lowest. Another strong transition lies only 0.12 eV higher, and isn't counted.", "Some polarisation reaches 1 per μm at 4.56 eV, and at 5.12 eV all of them do, a spread of 0.56 eV. By axis, it is first reached at 5.12 eV along a, 4.56 eV along b and 4.62 eV along c.", "Up to 12 eV, the mean ε₂, smoothed by 0.1 eV, has peaks of 4.6 at 4.9 eV, 3.2 at 6.0 eV, 3.1 at 7.2 eV and 3.8 at 8.7 eV.", "Spin–orbit coupling, which is left out, narrows the least direct gap by 0.26 eV, and may move the onsets by as much.", "The remaining notes are on the crystal's structure and ground state.", "Its volume ends 7% smaller than in the measured structure from which it began. The calculation leaves out thermal and zero-point expansion."]}, "run_times": {"this_property": ["HSE06 single point with band energies (24 atoms, 12 k-points, bands at 8 k-points): 20 s on 16 vCPUs (AMD EPYC).", "r²SCAN+rVV10 single point with independent-particle optics (24 atoms, 40 k-points, 20-point k-mesh for the optics, 190 bands, k·p interpolation between the k-points): 60 s on 4 vCPUs (AMD EPYC).", "r²SCAN+rVV10 single point with independent-particle optics (24 atoms, 40 k-points, 1 k-point for the optics, 47 empty bands): 39 s on 4 vCPUs (AMD EPYC).", "Together these used 12 vCPU-minutes."]}}